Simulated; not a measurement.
{"material": "amorphous Sb₅₈Ge₅S₃₇", "nominal_atomic_percent": {"Ge": 5.0, "S": 37.0, "Sb": 58.0}, "how_its_cells_were_made": "A learned potential (a NEP) cooled 6 melts of about 100 atoms (starting temperature 1200 K) at 0.7 K/ps, under 0.3 GPa, and another, PET-MAD, annealed them. VASP, in r²SCAN+rVV10 without spin, then relaxed each glass's atoms and volume at 0 K. The melts were cooled under a load, which was chosen to bring six trial glasses near their measured densities. So fast a quench leaves more disorder than a real glass has, and the composition may really crystallise or unmix.", "cell": "Number 1 of 6. One cell's values scatter about the glass's.", "atoms_in_the_cell": {"Ge": 5, "S": 37, "Sb": 58}, "structure": {"method": "A learned potential's quench, last relaxed in r²SCAN+rVV10 by our DFT code.", "cubic_cell_side_angstrom": 14.269, "positions_angstrom": {"Ge": [[3.51, 4.98, 12.3], [10.32, 3.88, 14.03], [10.54, 10.96, 12.62], [12.88, 6.14, 12.38], [10.26, 13.07, 3.57]], "S": [[6.21, 1.15, 11.63], [4.21, 6.57, 4.74], [6.83, 5.57, 7.11], [12.06, 13.41, 2.22], [10.29, 10.74, 10.4], [12.74, 9.33, 2.43], [6.48, 14.19, 7.41], [6.79, 9.88, 11.03], [1.82, 3.55, 12.49], [13.64, 11.12, 9.48], [9.24, 7.79, 2.24], [3.13, 10.96, 10.16], [2.14, 8.15, 1.61], [8.33, 13.1, 2.46], [5.2, 4.57, 13.68], [4.43, 4.87, 10.25], [6.32, 1.67, 0.93], [2.61, 6.96, 12.69], [1.55, 2.69, 1.88], [9.48, 2.09, 12.88], [10.64, 5.5, 12.57], [8.75, 8.84, 8.01], [1.58, 6.76, 6.9], [8.8, 4.41, 1.3], [9.04, 12.26, 13.52], [4.54, 8.01, 8.31], [13.3, 7.17, 0.07], [12.52, 11.93, 12.99], [5.68, 7.08, 2.02], [13.9, 9.74, 6.1], [12.42, 8.0, 11.2], [0.13, 5.83, 3.32], [1.45, 11.35, 2.59], [10.61, 11.01, 4.54], [12.24, 3.21, 0.72], [6.85, 9.91, 0.67], [10.27, 8.98, 13.57]], "Sb": [[7.23, 2.36, 4.47], [10.45, 12.74, 7.52], [3.89, 10.89, 2.75], [1.06, 6.02, 0.97], [6.71, 12.47, 11.13], [5.74, 7.02, 10.23], [7.1, 10.64, 5.04], [1.41, 7.94, 9.08], [8.57, 1.95, 1.91], [0.52, 0.1, 8.89], [12.15, 9.93, 7.89], [12.19, 3.77, 9.61], [9.82, 0.47, 5.59], [4.23, 5.17, 1.61], [12.87, 7.27, 8.87], [3.21, 2.46, 6.12], [4.24, 5.82, 7.07], [4.92, 12.37, 13.54], [4.24, 1.23, 10.03], [9.22, 10.17, 1.24], [10.0, 14.24, 9.95], [0.48, 4.83, 10.79], [13.09, 11.11, 4.09], [7.08, 13.64, 4.71], [8.68, 7.96, 4.56], [13.41, 3.66, 7.01], [10.18, 4.57, 6.0], [11.34, 7.13, 5.49], [13.96, 0.99, 13.4], [11.96, 6.0, 2.89], [1.69, 14.02, 11.83], [4.75, 12.82, 8.92], [0.28, 2.83, 4.0], [2.35, 8.21, 4.95], [4.58, 8.49, 12.43], [2.42, 11.31, 12.49], [6.81, 7.58, 14.18], [12.8, 0.81, 6.73], [3.71, 0.75, 13.63], [9.61, 5.01, 8.76], [8.65, 2.32, 8.91], [1.53, 2.8, 8.48], [11.68, 3.09, 3.2], [4.15, 10.51, 5.65], [4.18, 13.77, 3.21], [2.85, 13.89, 5.78], [4.9, 2.52, 2.78], [7.52, 5.3, 4.82], [8.9, 8.7, 10.48], [0.39, 9.74, 0.94], [7.92, 11.16, 7.76], [1.73, 0.26, 1.42], [0.22, 14.25, 4.57], [7.67, 3.15, 11.49], [1.44, 10.73, 8.19], [12.66, 1.06, 10.61], [11.46, 13.87, 14.07], [5.7, 2.24, 7.71]]}}, "density": {"method": "The volume that VASP's r²SCAN+rVV10 gave after the learned potential's quench.", "known_error": "It was about 4% under the measured density in 32 chalcogenide glasses and films.", "g_per_cm3": 4.92}, "thermal_conductivity": {"method": "Calculated by the harmonic theory of Allen and Feldman, in r²SCAN+rVV10 without spin, by our plane-wave PAW DFT code. That relaxed the cell's atoms again at its volume, to 0.003 eV/Å, and found its force constants by perturbation theory, at 300 eV and Γ. They were interpolated to 4×4×4 wavevectors. The long-ranged forces of the Born charges are left out in this cell, where the filled and empty levels at that k-point, which may be a defect's, lie within 0.5 eV, and the levels there are smeared by 0.05 eV. A mode's diffusivity sums its couplings to the others by the heat flux, and we gave that sum's delta function a Gaussian's standard deviation of 0.42 meV, which is four spacings of the lower half of the modes. The modes have Bose–Einstein statistics, and the structure is frozen at every temperature. Anharmonicity, the long free paths of sound waves, any electrons' heat and a film's interfaces are left out.", "known_error": "It usually reads low, and it failed its check on changes. For about 35 chalcogenide glasses and films at room temperature, it gave a median of about 0.75 of the measured value, and 0.6 to 1.15 for eight in ten. Most bulk selenides read about 0.7, as did Ge₂Sb₂Te₅, the best-measured film, while one laboratory's films and two Te-rich glasses mostly read high. It followed the changes among bulk Ge–Ga–Se glasses, but among like tellurides it did worse than assuming none. Other temperatures are unchecked, and many such glasses soften or crystallise below 600 K.", "at_300_k_w_per_m_k": 0.184, "along_x_y_and_z_at_300_k_w_per_m_k": [0.198, 0.171, 0.182], "by_temperature_w_per_m_k": {"100 K": 0.163, "150 K": 0.175, "200 K": 0.18, "250 K": 0.182, "300 K": 0.184, "400 K": 0.185, "500 K": 0.186, "600 K": 0.186}}, "run_times": ["r²SCAN+rVV10 relaxation, perturbation theory and Allen–Feldman sums in our DFT code (100 atoms): 687 s on 16 vCPUs (AMD EPYC)."]}